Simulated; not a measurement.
{"formula": "Ni2TiGa", "space_group": "Fm-3m", "property": "surface energy and work function", "of": {"face": "(1 1 1)", "terminations": ["Ti, with Ni at 0.84 Å beneath it as cut", "Ni, with Ga at 0.84 Å beneath it as cut"]}, "method": {"name": "r²SCAN on a slab", "program": "dft", "known_error": "In our r²SCAN tests, work functions were 0.2 eV too low on average and up to 0.7 (37 faces of 16 crystals), and five elements' mean surface energies within 21% of measurement; compounds' are untested."}, "notes": ["The slab has no spin, so any moment that Ni would take up at the face is left out.", "The surface stress is rough: in our test on one face of a metal, it went from 0.8 to 1.9 N/m with the mesh and the thickness.", "The cut breaks 27.2 Ni–Ti (2.53 Å), 20.4 Ni–Ni (2.92 Å), 20.4 Ti–Ga (2.92 Å) and 13.6 Ni–Ga (2.53 Å) bonds per nm², for the two new faces together.", "The slab's two sides differ, so its energy and stress are their means, and any pair of numbers is in the order of the terminations.", "The slab is bare and stoichiometric. A learned potential (PET-OMat) chose its cut and starting positions, from which r²SCAN relaxed it, with its middle held. A reconstruction may have been missed, and no other thickness was tried."], "structure": {"cell": {"a": 5.833}, "sites": [["Ni", "8c", 0.25, 0.25, 0.25], ["Ti", "4a", 0, 0, 0], ["Ga", "4b", 0.5, 0.5, 0.5]], "relaxed_in": "r²SCAN", "starting_structure": "a measured one from the Crystallography Open Database", "slab": {"atoms": 20, "thickness_A": 16.8, "surface_cell": {"a": 4.12, "b": 4.12, "gamma": 120.0}}}, "values": {"mean_surface_energy_J_per_m2": 2.17, "work_function_eV": [2.95, 4.03], "mean_tensile_surface_stress_averaged_over_directions_N_per_m": 2.5, "outer_atoms_move_out_from_slab_middle_A": [{"Ti": -0.1}, {"Ni": -0.33}]}, "ground_state": {"method": "r²SCAN", "program": "dft", "energy_above_hull_meV_per_atom": 0, "magnetic_order": "none"}, "notes_on_the_results": {"notes": ["Another cut of this face gives 2.22 J/m², as the mean of its two sides.", "Another cut of this face gives 2.19 J/m²."]}, "run_times": {"this_property": ["The learned potential PET-OMat, first guess at the structure, which DFT may not use (4 atoms): 7 s on 4 vCPUs (Intel Xeon).", "The learned potential PET-OMat, screening and relaxations of candidate slabs, 3 runs (at most 112 atoms): from 31 s (1 face) to 78 s (7 faces) on 16 vCPUs (AMD EPYC), summing to 2.4 min.", "r²SCAN relaxation in a fixed cell, 6 runs (cell with vacuum): from 19 s (20 atoms, 81 k-points, 4 steps) to 1.8 min (40 atoms, 54 k-points, 5 steps) on 16 vCPUs, summing to 4.6 min.", "r²SCAN single point, 4 runs: from 27 s (4 atoms, 3,920 k-points) to 2.6 min (28 atoms, 140 k-points, cell with vacuum) on 4 vCPUs, summing to 4.9 min.", "r²SCAN single point, 7 runs: from 21 s (20 atoms, 196 k-points, cell with vacuum) to 3.2 min (40 atoms, 112 k-points, cell with vacuum) on 16 vCPUs (AMD EPYC), summing to 7.4 min.", "Together these used 4.2 vCPU-hours.", "These runs were for 6 cuts of its faces together."]}}